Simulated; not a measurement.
{"formula": "Cs3Y2I9", "space_group": "P6_3/mmc", "property": "electronic permittivity and Born charges", "method": {"name": "HSE06 perturbation theory, with the ions held, on the structure from r²SCAN+rVV10", "program": "dft", "known_error": "In our tests of HSE06 on 19 crystals without moments, the electronic permittivity was typically 2% from the measured one, and at worst 35% too low."}, "notes": ["The indices and the reflectance, at normal incidence, hold well below the gap and above the vibrations, and the polarisability is by Clausius and Mossotti's relation. A single permittivity is a mean over directions, and the single index and the reflectance follow from the mean electronic permittivity. The principal indices are listed lowest first, and the birefringence is their spread.", "Tensors have x along a and y in the plane of a and b, and a Born tensor is that of the atom at its site's listed position, with a row for each direction of the field. An element's sites are numbered in the structure's order.", "The structure's stability wasn't tested in HSE06.", "The values leave out spin–orbit coupling.", "The remaining notes are on the crystal's structure and ground state.", "The gap of a halide in r²SCAN+rVV10 is typically 25 to 35% too narrow, by our tests.", "With spin–orbit coupling a gap in r²SCAN+rVV10 is usually too narrow, so it needn't be nearer the real one than the gap without."], "caution": "Some of these results are doubtful; see the notes after them.", "values": {"electronic_permittivity": 3.51, "refractive_index": 1.87, "principal_refractive_indices": [1.873, 1.873, 1.879], "birefringence": 0.006, "reflectance_below_the_gap": 0.093, "electronic_polarisability_Å3_per_formula_unit": 69.4, "electronic_permittivity_tensor": [[3.51, 0, 0], [0, 3.51, 0], [0, 0, 3.53]], "born_charges_e": [{"site": "Cs1", "mean": 1.37, "tensor": [[1.42, 0, 0], [0, 1.42, 0], [0, 0, 1.26]]}, {"site": "Cs2", "mean": 1.4, "tensor": [[1.39, 0, 0], [0, 1.39, 0], [0, 0, 1.42]]}, {"site": "Y", "mean": 3.15, "tensor": [[3.0, 0, 0], [0, 3.0, 0], [0, 0, 3.44]]}, {"site": "I1", "mean": -1.19, "tensor": [[-0.7, 0, 0], [0, -1.49, 0], [0, 0, -1.38]]}, {"site": "I2", "mean": -1.15, "tensor": [[-0.81, 0, 0], [0, -1.5, -0.38], [0, -0.41, -1.14]]}]}, "structure": {"cell": {"a": 8.358, "c": 21.084}, "sites": [["Cs", "2b", 0, 0, 0.25], ["Cs", "4f", "1/3", "2/3", 0.0711], ["Y", "4f", "1/3", "2/3", 0.6549], ["I", "6h", 0.5006, 0.0012, 0.25], ["I", "12k", 0.1614, 0.3228, 0.5831]], "relaxed_in": "r²SCAN+rVV10", "starting_structure": "a measured one from the Crystallography Open Database"}, "ground_state": {"method": "r²SCAN+rVV10", "program": "dft", "energy_above_hull_meV_per_atom": 1, "magnetic_order": "none"}, "notes_on_the_results": {"notes": ["Those differ slightly, which adds to the error of any difference between the runs, and can by itself fail a check.", "The field's k-mesh was a little too coarse. So HSE06's response is corrected by two thirds of the change that r²SCAN shows from that mesh to a converged one, since HSE06's electronic permittivity changed by about that share in our tests. Uncorrected, the mean electronic permittivity is 3.51.", "The remaining notes are on the crystal's structure and ground state.", "The ground state's band edges weren't searched for again with spin–orbit coupling, so its gap with that may be too wide."]}, "run_times": {"this_property": ["HSE06 single point (28 atoms, 9 k-points): 59 s on 16 vCPUs (Intel Xeon).", "HSE06 DFPT permittivity and Born charges with their ground state (28 atoms, 9 k-points): 2.1 h on 32 vCPUs (Intel Xeon).", "r²SCAN DFPT permittivity and Born charges with their ground state (28 atoms, 9 k-points): 7.7 min on 16 vCPUs (Intel Xeon).", "r²SCAN DFPT permittivity and Born charges with their ground state (28 atoms, 32 k-points, further k-points of its own for the field's response): 87 s on 16 vCPUs (AMD EPYC).", "Together these used 69 vCPU-hours."]}}